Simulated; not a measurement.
{"formula": "Cs2NaScBr6", "space_group": "Fm-3m", "property": "band gap", "method": {"name": "HSE06, without phonons or spin–orbit coupling, but for the values that name the coupling", "program": "dft"}, "values": {"band_gap_eV": 4.54, "gap_type": "direct", "valence_top_at": "Γ", "conduction_bottom_at": "Γ", "least_direct_gap_eV": 4.54, "band_gap_with_spin_orbit_eV": 4.44}, "structure": {"cell": {"a": 10.977}, "sites": [["Cs", "8c", 0.25, 0.25, 0.25], ["Na", "4a", 0, 0, 0], ["Sc", "4b", 0.5, 0.5, 0.5], ["Br", "24e", 0.2597, 0, 0]], "relaxed_in": "r²SCAN+rVV10", "starting_structure": "a calculated one from the Materials Project"}, "ground_state": {"method": "r²SCAN+rVV10", "program": "dft", "energy_above_hull_meV_per_atom": 0, "band_gap_eV": 3.55, "magnetic_order": "none"}, "notes_on_the_results": {"notes": ["The gap with spin–orbit coupling is HSE06's, less the 0.10 eV that the coupling takes from the gap in r²SCAN on this structure."], "on_the_method": {"known_error": "In our tests on ten ionic halides to which it gave 4 to 6 eV, HSE06 was 1.1 to 2.6 eV narrower than the measured band gap."}}, "run_times": {"this_property": ["HSE06 single point with band energies (10 atoms, 16 k-points, bands at 2 k-points): 7 s on 16 vCPUs (AMD EPYC).", "r²SCAN single point, 2 runs (10 atoms): 5 s (3×3×3 k-mesh) and 6 s (5×5×5 k-mesh) on 4 vCPUs.", "r²SCAN single point with band energies, 2 runs (10 atoms, 3×3×3 k-mesh): 6 s (bands at 21 k-points) and 6 s (bands at 5 k-points) on 4 vCPUs.", "r²SCAN+SOC single point with band energies (10 atoms, 3×3×3 k-mesh, with a search for the band edges over many further k-points): 6 s on 16 vCPUs (AMD EPYC).", "Together these used 5.0 vCPU-minutes.", "Of these, the runs added for a study of the band edges with spin–orbit coupling (methods run: r²SCAN, r²SCAN+SOC) used 3.1 vCPU-minutes.", "A calculation may also rest on runs that weren't added for it."]}}